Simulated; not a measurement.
{"series": "The residual resistivity of amorphous Ti–Al–N with about 40 at.% N", "what_changes": "the share of Al, in place of Ti", "about": "These values are gathered from the members' own records, and the series may have further members that aren't given here. A pair of members is compared in the methods that have both. The methods disagree on it if two put it in opposite orders, each by more than any stated margin, and it's otherwise too close to tell if one is within that margin. Signs are counted likewise. A percentage is null where the mean size is within the margin. Agreement between methods doesn't show that they're right.", "quantities": [{"quantity": "the residual resistivity, in µΩ·cm", "methods_and_checks": ["The Kubo–Greenwood formula on plane-wave DFT in VASP, with our own extrapolation from an added scattering rate η to none, in three glasses of about 140 atoms that a learned potential quenched, with their atoms at rest after relaxations by a learned potential and then PBEsol. The cells' scatter leaves a value unsure by several per cent or more, in all the methods alike, so close members' order is unsure. We haven't tested the size of the glass's cell, or the speed of its quench. This method missed its lab check on glasses. r²SCAN (or PBEsol, for one with moments) was off by a factor of 1.5 on average, where our limit for passing is 1.35, against the measured resistivities of 14 amorphous alloys of transition metals with Si, Al or N. It was too low for 12 of them, and sevenfold too low for the richest in Si. It also put two of Ti with Si in the wrong order, among three pairs that differ only in composition. All were of two elements, only one had N, and none had Cu, Ru, Rh, Ir, B, C, O or two transition metals."], "members": [{"member": "12.1 at.% Al", "note": "A glass began to crystallise in its first quench, and was cooled again faster.", "r²SCAN": 243.0, "PBEsol": 230.0, "LDA": 228.0}, {"member": "24.3 at.% Al", "note": "Above about 300 µΩ·cm, localisation and the functionals' too small gaps matter, so the true value may be far higher.", "r²SCAN": 305.0, "PBEsol": 280.0, "LDA": 278.0}], "agreement": {"margin": 10.0, "all methods": {"on_each_member's_sign": {"agree": 2, "disagree": 0}, "on_each_pair's_order": {"agree": 1, "disagree": 0}}, "PBEsol against r²SCAN": {"on_each_member's_sign": {"agree": 2, "disagree": 0}, "on_each_pair's_order": {"agree": 1, "disagree": 0}, "mean_difference": -19.0, "mean_absolute_difference_as_percent_of_the_mean_size": 6.9, "mean_absolute_difference_in_changes_between_members_as_percent_of_their_mean_size": 19.4}, "LDA against r²SCAN": {"on_each_member's_sign": {"agree": 2, "disagree": 0}, "on_each_pair's_order": {"agree": 1, "disagree": 0}, "mean_difference": -21.0, "mean_absolute_difference_as_percent_of_the_mean_size": 7.7, "mean_absolute_difference_in_changes_between_members_as_percent_of_their_mean_size": 19.4}}}]}